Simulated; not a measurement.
{"formula": "AgCrTiS4", "space_group": "I2_12_12_1", "property": "refractive index and optical absorption", "method": {"name": "r²SCAN by independent particles, moved to HSE06's gap, without excitons, local fields, phonons or spin–orbit coupling", "program": "dft", "known_error": "We have no test on magnets, and in our tests on 54 other crystals with direct gaps over 1.2 eV, it missed the refractive index measured below the gap by 3% on average."}, "notes": ["HSE06 can open a false gap in a magnetic chalcogenide, pnictide or intermetallic compound of V, Cr, Fe, Co or Ni that is really a metal, or make a real gap far too wide: in one of our tests three times the measured one.", "The onsets share the error of HSE06's gap. In our tests on 44 magnetic insulators of 3d metals, HSE06 missed the measured gap, mostly an edge of absorption, by 0.7 eV on average, and was usually too wide.", "The remaining notes are on the crystal's structure and ground state.", "r²SCAN can choose the wrong magnetic order, or give one to a crystal that really has none."], "caution": "Some of these results are doubtful; see the notes after them.", "structure": {"cell": {"a": 7.219, "b": 7.323, "c": 10.188}, "sites": [["Ag", "4c", 0, 0.25, 0.1273], ["Cr", "4a", 0.4984, 0, 0.25], ["Ti", "4b", 0.25, 0.766, 0], ["S", "8d", 0.003, 0.4764, 0.5114], ["S", "8d", 0.2201, 0.2516, 0.7376]], "relaxed_in": "r²SCAN", "starting_structure": "a calculated one from the Materials Project"}, "values": {"refractive_index_at_long_wavelengths": 3.5, "electronic_permittivity": 12.3, "refractive_index_at_589_nm": 3.23, "refractive_index_at_589_nm_by_polarisation": {"along a": 3.22, "along b": 3.12, "along c": 3.35}, "birefringence_at_long_wavelengths": 0.142, "birefringence_at_589_nm": 0.227, "abbe_number": null, "onset_of_direct_absorption_at_1_per_μm_eV": 0.81, "onset_above_band_gap_eV": 0.14, "onset_of_direct_absorption_at_10_per_μm_eV": 1.4, "direct_absorption_at_589_nm_per_μm": 26, "efficiency_of_an_ideal_solar_cell_0.5_μm_thick_by_direct_absorption_percent": 20.9}, "ground_state": {"method": "r²SCAN", "program": "dft", "energy_above_hull_meV_per_atom": 4, "magnetic_order": "antiferromagnetic"}, "notes_on_the_results": {"notes": ["Every transition is moved up by 0.49 eV, which makes the least direct gap 0.68 eV, as in HSE06. That is also its band gap.", "The transition across r²SCAN's least direct gap is weak: its Kane energy 2|p|²/m is 0.12 eV, as a mean over polarisations (0.37 along a, 0.00 along b and 0.00 along c). The first transition at that point whose mean Kane energy is 1 eV or more lies 2.30 eV higher.", "Some polarisation reaches 1 per μm at 0.69 eV, and at 0.89 eV all of them do, a spread of 0.20 eV. By axis, it is first reached at 0.69 eV along a, 0.89 eV along b and 0.85 eV along c.", "Up to 8 eV, the mean ε₂, smoothed by 0.1 eV, has peaks of 8.9 at 1.9 eV, 11 at 3.1 eV and 10 at 4.4 eV.", "Light of 589 nm lies above the direct gap, so the index there is the real part of a complex one, which we haven't tested and which can change fast with the wavelength. The mean index doesn't rise from 656 nm to 486, where it is 3.56 and 3.16, so it has no Abbe number.", "Sunlight (AM1.5G) offers 61.1 mA/cm² above the band gap of 0.68 eV, of which a film 500 nm thick on a mirror, with no reflection at its front, absorbs 56.8. With only the radiative loss of a perfect absorber with that gap, a film's efficiency would be 20.9%. That is as uncertain as the absorption near the edge.", "The shift exceeds the gap that it corrects, so the strength of the absorption near the edge is uncertain. Where that absorption is strong, the index is uncertain too, even at long wavelengths. In a magnet one shift for all transitions is crude, and those within an ion's own shell, which colour many such crystals, are missing.", "The remaining notes are on the crystal's structure and ground state.", "The crystal's relaxation began in space group C2 with 14 atoms in the primitive cell, and ended within 0.03 Å of the higher symmetry of space group I2_12_12_1.", "Calculated moments can open a gap as narrow as this crystal's in one that is really a metal, as r²SCAN's do in TaSe₂, though a real gap may also be wider."]}, "run_times": {"this_property": ["HSE06 single point with band energies, 2 runs (28 atoms, 18 k-points, spin-polarised): 84 s (bands at 4 k-points) and 3.5 min (bands at 9 k-points) on 16 vCPUs (AMD EPYC).", "PBEsol+U single point (28 atoms, 4 k-points, spin-polarised): 20 s on 4 vCPUs (AMD EPYC).", "HSE06 single point (28 atoms, 18 k-points, spin-polarised): 82 s on 16 vCPUs (AMD EPYC).", "r²SCAN single point with independent-particle optics (28 atoms, 72 k-points, 36-point k-mesh for the optics, 283 bands, k·p interpolation between the k-points, spin-polarised): 2.8 min on 16 vCPUs (AMD EPYC).", "r²SCAN single point with independent-particle optics (28 atoms, 72 k-points, 1 k-point for the optics, 74 empty bands, spin-polarised): 3.0 min on 16 vCPUs (AMD EPYC).", "Together these used 3.2 vCPU-hours."]}}